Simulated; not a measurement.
{"guest": "B", "face": "NiSi(010)", "about": "B in place of Ni, from the face inwards. That bears on whether it gathers at the face of a growing film of NiSi, or is buried in it. The face was cut from the crystal with a = 5.16, b = 3.36, c = 5.60 Å, with Ni and Si outermost.", "method": "Plane-wave PAW DFT in VASP 6.6.1, with its usual datasets at 450 eV. rev-vdW-DF2 made the structures, from the proposals of the learned potential PET-MAD. RPBE, BEEF-vdW and r²SCAN+rVV10 are single points on those, with all lengths scaled to each one's own lattice. The face is an ideal one, in a small cell with no other defect, and energies are electronic unless they say otherwise. The slab is Ni28Si28, 10.0 Å thick with its lowest 16 atoms held, in a cell of 0.58 nm² by 23.6 Å. Its k-mesh is 3×3 for structures and 5×5 for energies, which are extrapolated from a Gaussian smearing of 0.2 eV, and have a dipole correction. The slab's runs have no spin, and each state was tested for a magnet from one start in rev-vdW-DF2. Against rev-vdW-DF2's, lengths are +1.0% in RPBE, +0.5% in BEEF-vdW, -0.8% in r²SCAN+rVV10. The guest is counted from BH3 less 3/2 H2, in the gas, and the atom that it replaces from ferromagnetic solid Ni, which needn't be in equilibrium with this compound.", "search": "One Ni atom was replaced in each of 4 of its planes. At each site, PET-MAD relaxed 32 starts up to 1.5 Å off the site, and DFT the lowest one or two that stayed within 2.4 Å of it and left the other atoms on theirs. Any structure in which whole planes of the film had slid was set aside, even if lower, since these values are for the unfaulted film. The guest may be lower between the atoms, on top of the face, or where a neighbour has filled the site, none of which is sought here, and nor is any barrier.", "known_errors": ["Our check against measurements, mostly quoted ones, had only lone atoms in pure metals, with no halogen and only two on a lattice site. It added the interstitials' zero-point energies. For the deepest H's energy against the enthalpy of solution in the bulk, in 14 cases (H), rev-vdW-DF2 was off by a mean 0.11 eV (24% of their mean size), and by 21% in the changes between them, which met our mark. The first figure is 42% in RPBE, 52% in BEEF-vdW and 23% in r²SCAN+rVV10. For the face's state against the deepest, beside the enthalpy of segregation, in 15 cases (C, S, Si and H), rev-vdW-DF2 was off by a mean 0.29 eV (23% of their mean size), and by 56% in the changes between them, which missed our mark. The first figure is 25% in RPBE, 25% in BEEF-vdW and 30% in r²SCAN+rVV10. Those on a lattice site were off by 0.70 eV (50%) and 0.75 eV (79%), against measurements that we had marked beforehand as weak.", "In random samples, the differences between a case's states and tops moved by a mean 0.01 eV (1% of their mean size) and at most 0.10 eV, in 174 cases, with two more k-points each way in rev-vdW-DF2. Lone atoms' formation energies then moved by a mean 0.01 eV (1% of their mean size) and at most 0.14 eV, in 171 cases. The Bader charges' grid wasn't tested.", "Our DFT code, a second code with its own datasets, differed on the energies between states and tops by a mean 0.02 eV (1% of their mean size) and at most 0.14 eV, in 122 cases, and in r²SCAN+rVV10 by a mean 0.02 eV (1% of their mean size) and at most 0.15 eV, in 122 cases. It didn't repeat the formation energies.", "On lattice sites, a larger slab moved those differences in rev-vdW-DF2 by a mean 0.11 eV (13% of their mean size) and at most 0.53 eV, in 18 cases, and the formation energies by a mean 0.09 eV (5% of their mean size) and at most 0.59 eV, in 20 cases.", "Between the atoms, a larger slab moved those differences in rev-vdW-DF2 by a mean 0.08 eV (4% of their mean size) and at most 0.37 eV, in 9 cases, and the formation energies by a mean 0.05 eV (4% of their mean size) and at most 0.20 eV, in 9 cases.", "With three times the starts, on the same potential, 1 of 119 states and 1 of 15 tops were new or over 0.05 eV lower."], "sites": [{"site_under_the_outermost_atoms_Å": 0.1, "the_guest_lies": "in the site", "formation_energy_eV": {"rev-vdW-DF2": 0.51, "RPBE": 0.75, "BEEF-vdW": 0.65, "r²SCAN+rVV10": 0.57, "range": "0.24 eV, 39% of their mean size", "signs": "agree"}, "energy_over_that_at_5.0_Å_eV": {"rev-vdW-DF2": -1.27, "RPBE": -1.25, "BEEF-vdW": -1.3, "r²SCAN+rVV10": -1.43, "range": "0.18 eV, 14% of their mean size", "signs": "agree"}, "in_rev-vdW-DF2": {"move_off_the_site_Å": 0.72, "height_over_the_clean_face's_outermost_atoms_Å": -0.7, "nearest_neighbours_Å": {"Si": [2.03, 2.13, 2.14, 2.19], "Ni": [2.15, 2.22]}, "bader_charge_e": -1.18, "largest_move_of_a_film_atom_Å": 0.51, "it_and_its_neighbours_Å": "B 0.00 0.00 -0.70; Si 1.60 -0.50 -1.84; Si -0.24 1.93 0.15; Si -1.55 -1.23 -1.50; Ni -1.63 1.06 -1.62; Si 0.57 -2.00 -0.01; Ni 1.91 1.02 -0.18"}}, {"site_under_the_outermost_atoms_Å": 1.6, "the_guest_lies": "beside or over the vacancy, rather than in it", "formation_energy_eV": {"rev-vdW-DF2": 1.17, "RPBE": 1.37, "BEEF-vdW": 1.38, "r²SCAN+rVV10": 1.29, "range": "0.21 eV, 16% of their mean size", "signs": "agree"}, "energy_over_that_at_5.0_Å_eV": {"rev-vdW-DF2": -0.61, "RPBE": -0.63, "BEEF-vdW": -0.57, "r²SCAN+rVV10": -0.71, "range": "0.14 eV, 22% of their mean size", "signs": "agree"}, "in_rev-vdW-DF2": {"move_off_the_site_Å": 1.93, "height_over_the_clean_face's_outermost_atoms_Å": 0.25, "nearest_neighbours_Å": {"Si": [1.92, 1.99, 2.27], "Ni": [1.95]}, "bader_charge_e": -1.13, "largest_move_of_a_film_atom_Å": 0.52, "it_and_its_neighbours_Å": "B 0.00 0.00 0.25; Si 0.62 -1.79 -0.03; Ni -1.35 1.40 0.10; Si 1.11 1.65 0.15; Si -1.44 -0.23 -1.50"}}, {"site_under_the_outermost_atoms_Å": 3.3, "the_guest_lies": "in the site", "formation_energy_eV": {"rev-vdW-DF2": 1.67, "RPBE": 1.89, "BEEF-vdW": 1.84, "r²SCAN+rVV10": 1.89, "range": "0.22 eV, 12% of their mean size", "signs": "agree"}, "energy_over_that_at_5.0_Å_eV": {"rev-vdW-DF2": -0.11, "RPBE": -0.11, "BEEF-vdW": -0.11, "r²SCAN+rVV10": -0.1, "range": "0.01 eV, 9% of their mean size", "signs": "agree"}, "in_rev-vdW-DF2": {"move_off_the_site_Å": 0.75, "height_over_the_clean_face's_outermost_atoms_Å": -3.28, "nearest_neighbours_Å": {"Si": [2.01, 2.03, 2.09, 2.14], "Ni": [2.08]}, "bader_charge_e": -1.48, "largest_move_of_a_film_atom_Å": 0.29, "it_and_its_neighbours_Å": "B 0.00 0.00 -3.28; Si -0.35 0.87 -5.06; Si -0.36 0.92 -1.51; Ni 1.21 1.68 -3.32; Si 1.98 -0.67 -3.28; Si -2.14 0.08 -3.28"}}, {"site_under_the_outermost_atoms_Å": 5.0, "the_guest_lies": "in the site", "formation_energy_eV": {"rev-vdW-DF2": 1.78, "RPBE": 2.0, "BEEF-vdW": 1.95, "r²SCAN+rVV10": 2.0, "range": "0.22 eV, 11% of their mean size", "signs": "agree"}, "in_rev-vdW-DF2": {"move_off_the_site_Å": 0.71, "height_over_the_clean_face's_outermost_atoms_Å": -4.98, "nearest_neighbours_Å": {"Si": [2.02, 2.03, 2.11, 2.16], "Ni": [2.09]}, "bader_charge_e": -1.39, "largest_move_of_a_film_atom_Å": 0.15, "it_and_its_neighbours_Å": "B 0.00 0.00 -4.98; Si 0.38 -0.93 -6.73; Si 0.38 -0.92 -3.21; Ni -1.19 -1.72 -4.98; Si -2.04 0.53 -4.96; Si 2.16 -0.11 -4.98"}}], "doubts": ["Some of these results are doubtful; see the notes after them."], "notes_on_the_results": {"doubts": ["The state at 3.3 Å isn't the lowest that was found. A structure with the guest over 2.4 Å from the site lies 0.41 eV lower, in rev-vdW-DF2 on the structures' mesh, and such structures weren't sought for themselves."]}, "run_times": ["rev-vdW-DF2 single points on a crystal at several volumes in VASP, 2 runs (1 to 8 atoms): 356 to 1,259 s each on 16 vCPUs (AMD EPYC).", "RPBE single points on a crystal at several volumes in VASP, 2 runs (1 to 8 atoms): 41 to 200 s each on 16 vCPUs (AMD EPYC).", "BEEF-vdW single points on a crystal at several volumes in VASP, 2 runs (1 to 8 atoms): 380 to 592 s each on 16 vCPUs (AMD EPYC).", "r²SCAN+rVV10 single points on a crystal at several volumes in VASP, 2 runs (1 to 8 atoms): 106 to 719 s each on 16 vCPUs (AMD EPYC).", "a search with the learned potential PET-MAD, 5 runs (56 atoms): 44 to 72 s each on 16 vCPUs (AMD EPYC, Intel Xeon).", "rev-vdW-DF2 relaxation of a slab in VASP, with the learned potential PET-MAD choosing the steps, 9 runs (56 atoms): 350 to 1,053 s each on 16 vCPUs (AMD EPYC, Intel Xeon).", "rev-vdW-DF2 single point on a slab in VASP, with Bader's charges by critic2, 6 runs (56 atoms): 396 to 639 s each on 16 vCPUs (AMD EPYC, Intel Xeon).", "RPBE, BEEF-vdW and r²SCAN+rVV10 single points on a slab in VASP, 5 runs (56 atoms): 1,470 to 2,517 s each on 16 vCPUs (AMD EPYC, Intel Xeon).", "rev-vdW-DF2 test for spin in VASP, 5 runs (56 atoms): 776 to 3,491 s each on 16 vCPUs (AMD EPYC, Intel Xeon).", "rev-vdW-DF2 relaxation of a molecule, and its single points in four functionals, in VASP, 2 runs (2 to 4 atoms): 132 to 462 s each on 16 vCPUs (AMD EPYC)."]}